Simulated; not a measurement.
{"formula": "Mn3O5", "space_group": "P-1", "property": "relaxed structure and formation energy", "method": {"name": "r²SCAN+U (U = 1.7 eV on Mn)", "program": "dft", "known_error": "On oxides and halides with a U in our tests, it missed measured formation enthalpies by 0.03 eV per atom and volumes by 1% on average. Its competing phases and elements may have used any of our builds. Put on one zero, their energies agreed within 0.13 meV per atom in nine of ten, but about one magnetic run in fifty ended in another state."}, "notes": ["A learned potential took the relaxation's first steps, and DFT finished it. No distortion of lower symmetry was looked for, except any that an order of spins or orbitals brings, so the crystal may be unstable against one.", "The hull is built from a list of measured and predicted phases of these elements, in the same method. Most of those were relaxed by a learned potential and then loosely by DFT, which in a few left the potential's cell as it was.", "The energies of the metals with a U, and of O₂, F₂ and Cl₂, each have a shift that is fitted to measured formation enthalpies.", "The states at the Fermi level are averaged over about 0.1 eV.", "A label such as Mn1 counts that element's sites, in the structure's order.", "The formation energy is relative to Mn's fitted energy and O₂'s fitted energy.", "r²SCAN+U can choose the wrong magnetic order, or give one to a crystal that really has none."], "caution": "Some of these results are doubtful; see the notes after them.", "structure": {"cell": {"a": 5.017, "b": 5.43, "c": 7.297, "alpha": 108.8, "beta": 93.47, "gamma": 115.31}, "sites": [["Mn", "1a", 0, 0, 0], ["Mn", "1b", 0, 0, 0.5], ["Mn", "2i", 0.3713, 0.7635, 0.2885], ["Mn", "2i", 0.3734, 0.7326, 0.7822], ["O", "2i", 0.0199, 0.3678, 0.6571], ["O", "2i", 0.2122, 0.9975, 0.7348], ["O", "2i", 0.2684, 0.8572, 0.0686], ["O", "2i", 0.3406, 0.3928, 0.1555], ["O", "2i", 0.4059, 0.1644, 0.4551]], "relaxed_in": "r²SCAN+U (U = 1.7 eV on Mn)", "before_relaxation": {"source": "a guess, made by putting other elements into another crystal's structure, and relaxing or resizing it with learned potentials", "space_group": "C2/c", "cell": {"a": 9.743, "b": 4.957, "c": 7.201, "beta": 112.62}, "sites": [["Mn", "4a", 0, 0, 0], ["Mn", "8f", 0.1258, 0.4918, 0.2169], ["O", "4e", 0, 0.7913, 0.25], ["O", "8f", 0.0803, 0.3358, 0.4454], ["O", "8f", 0.1903, 0.1561, 0.1561]]}}, "values": {"formation_energy_eV_per_atom": -1.911, "energy_above_hull_meV_per_atom": 38, "band_gap_eV": 0.0, "states_at_fermi_level_per_eV_per_atom": 0.24, "unenhanced_sommerfeld_coefficient_mJ_per_K2_per_mol_of_atoms": 0.57, "density_g_per_cm3": 4.91, "volume_Å3_per_atom": 10.34, "magnetic_order": "ferromagnetic", "kind_of_order_is_decided_in_this_method": false, "net_moment_μB_per_formula_unit": 11.0, "dimensions_of_bonding": 3, "is_polar": false, "nearest_neighbours_Å": {"Mn–O": 1.86}, "neighbours": {"Mn1": "6 O (2 at 1.93, 2 at 1.96 and 2 at 2.26 Å) [MnO₆ octahedron, uneven bonds, angles 84 to 96°]", "Mn2 and Mn3": "6 O at 1.86 to 2.05 Å [MnO₆ octahedron, angles 80 to 102°]", "Mn4": "6 O at 1.88 to 2.21 Å [MnO₆ octahedron, uneven bonds, angles 77 to 107°]", "O1 and O4": "3 Mn at 1.86 to 1.96 Å", "O2": "4 Mn at 1.97 to 2.26 Å", "O3 and O5": "4 Mn at 1.93 to 2.21 Å"}, "shortest_distances_of_other_pairs_Å": {"Mn–Mn": 2.72}, "lowest_mixture_of_other_formulas": [{"formula": "Mn5O8", "space_group": "C2/m", "share_of_atoms": 0.812, "formation_energy_eV_per_atom": -1.976, "structure_is_from": "the Materials Project"}, {"formula": "MnO2", "space_group": "P4_2/mnm", "share_of_atoms": 0.188, "formation_energy_eV_per_atom": -1.836, "structure_is_from": "the Materials Project"}], "energy_above_that_mixture_meV_per_atom": 38}, "notes_on_the_results": {"notes": ["The crystal's relaxation began in space group C2/c with 16 atoms in the primitive cell, and didn't keep that symmetry.", "Through their 6 O, Mn1 and Mn2 each share edges with 4 Mn, and corners with 8 Mn (Mn–O–Mn 119 to 138°). Through their 6 O, Mn3 and Mn4 each share a face with 1 Mn, edges with 3 Mn, and corners with 7 Mn (Mn–O–Mn 123 to 138°).", "Another structure of this formula, one built by analogy in space group C2/c, lies 7 meV per atom above the crystal.", "The relaxed crystal is itself among the listed phases, one built by analogy.", "The magnetic order is undecided, since the lowest states are too close to rank with confidence.", "Occupations of the d shells' natural orbitals, out of 1 for each spin, with U = 1.7 eV on Mn: Mn1, majority 1.00, 0.99 × 2, 0.94, 0.58 and minority 0.22, 0.13, 0.07, 0.06, 0.05; Mn2, majority 0.99 × 3, 0.61, 0.59 and minority 0.26, 0.25, 0.10, 0.08 × 2; Mn4, majority 0.99 × 2, 0.98, 0.94, 0.59 and minority 0.21, 0.13, 0.08, 0.06 × 2; Mn3, majority 0.99 × 3, 0.62, 0.60 and minority 0.26, 0.24, 0.11, 0.09 × 2.", "The electrons with a U may settle in several states, and this is the lowest that a search found in this cell.", "The crystal comes out as a metal with its U, which suits insulators: a U favours moments, and an order of charges or orbitals that would open a gap can be missed."]}, "run_times": {"relaxation_and_ground_state": ["The learned potential PET-OMat, first guess at the structure, which DFT may not use (16 atoms): 11 s on 4 vCPUs (Intel Xeon).", "r²SCAN+U single point, 2 runs (16 atoms, 60 k-points, spin-polarised): 11 to 38 s each on 4 vCPUs.", "r²SCAN+U single point, 90 runs (spin-polarised): from 6 s (16 atoms, 200 k-points, light settings) to 6.0 min (64 atoms, 144 k-points) on 16 vCPUs, summing to 52 min.", "r²SCAN+U search for the lowest filling of the orbitals, 2 runs (16 atoms, spin-polarised, light settings): 20 s (15 k-points) and 48 s (18 k-points) on 4 vCPUs (Intel Xeon).", "r²SCAN+U search for the lowest filling of the orbitals (64 atoms, 6 k-points, spin-polarised, light settings): 29 s on 16 vCPUs (AMD EPYC).", "r²SCAN+U relaxation, 21 runs (spin-polarised): from 29 s (16 atoms, 240 k-points, 9 steps) to 8.6 min (64 atoms, 36 k-points, 11 steps) on 16 vCPUs, summing to 53 min.", "r²SCAN+U single point with band energies, 4 runs (16 atoms, 540 k-points, spin-polarised): from 27 s (bands at 15 k-points) to 1.7 min (bands at 353 k-points) on 16 vCPUs, summing to 4.9 min.", "Together these used 30 vCPU-hours."]}}